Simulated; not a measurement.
{"material": "amorphous SiO₂/largely crystalline HfO₂ with an oxide layer of 75% Ta and 25% Mg", "family": "dipole layers between amorphous silica and largely crystalline hafnia", "design": {"dopant": "Mg", "codopant": "Ta", "share": 75}, "added_cations_1e14_per_cm2": {"Mg": 1.81, "Ta": 5.44}, "method": "Learned potentials made this structure. NEP89 quenched the two films, and PET-MAD relaxed them, and then, with every mass set to 25 u, melted the middle of the stack at 5000 K, held it at 3200 K for 4.5 ps, cooled it to 1400 K in 9 ps and then to 100 K, and relaxed it. r²SCAN at 500 eV (PAW, Γ point, dipole correction) then relaxed it for up to 12 steps, towards 0.12 eV/Å. Atoms tagged 0 stayed where the potentials put them, and those tagged 2 moved as one body. The undoped stacks' and crystalline oxides' values were calculated beforehand in the DFT code, with the same PAW files. A threshold shift is the vacuum step of a blank, which is the same stack with a layer of HfO₂, less this stack's.", "check_against_measurements": "This method missed its check: for six elements, differences between mean shifts were 0.32 V off, where 0.25 was allowed and predicting no change gives 0.44. That supports a large change's direction, and not its size. The other quantities are unchecked.", "limits": "There is no silicon channel, gate metal or fixed charge, and the layer was put at the interface by hand. The potentials have no explicit long-range electrostatics. PET-MAD's energies favour large dipoles more than r²SCAN's do, so it probably exaggerates differences between layers. The slab's free faces can set its gap. The melt's height is fixed by an assumed volume for each oxide, which the added thickness mostly repeats.", "note": "This is one small glass. Its step scatters from glass to glass by 0.6 to 1.2 V, depending on the layer, so only the mean of many is a prediction. A state's shares are as the DFT code divides it among the atoms, and another division would give other shares.", "zero_of_the_shifts": "The blank only adds HfO₂ to HfO₂, which should shift nothing, yet its vacuum step lies 0.26 ± 0.05 V from that of the stack with no layer, for an unknown cause. So the zero of these shifts is unsure by about that much, and those from the blank were mostly more negative than the measured ones. This layer's mean shift is negative from the blank and positive from the stack with no layer, so the calculation doesn't show which way it moves a threshold.", "threshold_shift_of_all_cells_V": {"mean": -0.148, "standard_error": 0.067, "cells": 127, "mean_from_the_stack_with_no_layer": 0.116}, "r2SCAN": {"vacuum_step_hafnia_less_silica_eV": -1.014, "slab_gap_eV": 4.06, "highest_filled_state_shares": {"Si": 0.01, "O": 0.96, "Hf": 0.01, "Ta": 0.01, "Mg": 0.01}, "lowest_empty_state_shares": {"Si": 0.0, "O": 0.36, "Hf": 0.09, "Ta": 0.54, "Mg": 0.0}, "threshold_shift_V": -1.291, "largest_force_left_eV_per_angstrom": 0.076, "dopants": {"Mg": {"effective_coordination_number": 4.52, "oxygen_bond_angstrom": 2.075, "share_of_its_oxygens_on_Si": 0.62, "share_of_its_oxygens_on_Hf": 0.25}, "Ta": {"effective_coordination_number": 4.93, "oxygen_bond_angstrom": 1.932, "share_of_its_oxygens_on_Si": 0.3, "share_of_its_oxygens_on_Hf": 0.52}}, "Si_O_Si_bridges": 41, "oxygens_on_one_Si": 13, "O_O_bonds": 0}, "structure_from_the_learned_potentials": {"cell_angstrom": [10.5, 10.5, 30.0], "elements": "Si O Si Si Si O O Si O O Si O O O O O Si O Si O O O O Si O Si Si O O O O Si O O O Si Si Si O O O Si Si Si Si O Si O O O O O O Si O O Si O O O O O O O O O Si O O Si O O Hf Hf O O O O Hf O Hf O O O O O O O Hf O O O O Hf Hf O O O Hf Hf O O Hf Hf O O O Hf O O O O O O O Hf Hf O Hf O O O O O O O O Hf O Hf O Hf Hf O O Hf O Hf O Hf O Hf Hf O O O Ta O O O O Ta O O O O O Mg Ta Ta O O Ta Ta Mg O O O O", "tags": "0001010000011000011101010110001101000011101101101010110000110100111010112122212111221112112122221221222122112211222122111122111212112112212211111111111111111111111111111", "positions_angstrom": [[4.517, 4.554, 6.48], [3.075, 4.313, 7.173], [4.161, 9.939, 6.497], [7.191, 0.416, 12.415], [8.043, 7.101, 6.562], [4.294, 0.859, 10.485], [4.951, 3.144, 5.823], [3.866, 0.668, 8.978], [1.1, 3.578, 8.84], [8.564, 9.489, 8.928], [5.426, 1.963, 6.84], [8.004, 1.884, 12.194], [0.182, 1.594, 12.797], [9.339, 2.092, 8.568], [1.422, 2.11, 6.732], [8.844, 5.83, 5.966], [1.598, 0.598, 7.313], [3.826, 8.914, 16.995], [4.156, 0.326, 11.991], [5.611, 0.678, 12.652], [9.036, 8.365, 6.624], [4.945, 2.851, 15.016], [6.899, 2.22, 7.406], [1.844, 4.336, 14.794], [2.257, 0.732, 8.792], [5.292, 5.71, 11.45], [8.916, 9.708, 10.48], [7.51, 6.721, 8.06], [4.508, 1.939, 8.194], [8.569, 0.456, 6.671], [8.933, 6.77, 15.111], [0.083, 7.875, 12.404], [5.689, 4.797, 7.586], [7.498, 3.194, 17.11], [2.621, 10.382, 6.277], [6.006, 6.187, 8.359], [9.541, 4.578, 6.681], [8.461, 1.982, 7.187], [5.963, 4.532, 12.164], [5.707, 6.092, 9.959], [1.722, 7.826, 12.268], [9.264, 9.726, 7.461], [1.636, 1.68, 13.521], [5.966, 6.917, 17.444], [1.624, 3.633, 7.287], [9.755, 0.57, 10.702], [9.591, 1.865, 11.649], [5.227, 0.574, 6.025], [6.454, 4.967, 14.815], [0.638, 4.596, 6.422], [1.862, 3.279, 13.57], [5.017, 7.252, 7.638], [5.558, 4.568, 19.487], [3.304, 7.968, 12.6], [9.304, 4.631, 8.315], [4.519, 5.859, 5.489], [5.155, 7.275, 6.012], [0.322, 10.137, 7.506], [9.815, 8.496, 11.096], [3.689, 8.213, 14.142], [6.736, 7.377, 5.628], [1.746, 2.706, 18.759], [4.384, 8.617, 5.59], [4.37, 9.854, 8.136], [10.008, 6.363, 12.627], [9.815, 3.256, 10.802], [9.739, 5.712, 14.104], [8.979, 3.137, 6.165], [4.126, 6.636, 12.001], [10.008, 3.449, 9.2], [2.874, 0.99, 12.71], [8.891, 4.367, 14.175], [3.707, 2.995, 22.991], [1.996, 6.635, 20.394], [8.95, 1.584, 22.506], [3.709, 1.623, 24.466], [1.96, 4.113, 22.689], [9.126, 0.15, 18.72], [0.208, 2.998, 22.986], [7.308, 0.202, 20.513], [5.411, 1.113, 20.349], [1.858, 5.143, 18.879], [5.456, 1.584, 22.505], [3.705, 6.882, 24.436], [9.232, 2.838, 19.05], [0.18, 8.003, 20.844], [8.832, 9.937, 16.08], [1.962, 9.37, 22.677], [5.54, 6.316, 20.511], [3.614, 2.646, 20.816], [7.208, 4.443, 24.51], [9.315, 5.247, 18.75], [3.704, 4.44, 24.511], [0.21, 8.253, 22.957], [5.456, 5.591, 24.075], [8.956, 4.11, 22.694], [10.134, 8.689, 13.719], [3.713, 9.679, 24.495], [8.96, 0.328, 24.083], [0.186, 9.32, 19.19], [5.455, 4.111, 22.699], [0.21, 4.443, 24.504], [7.21, 8.249, 22.962], [3.704, 3.918, 19.16], [0.207, 6.883, 24.429], [5.453, 6.838, 22.483], [3.625, 5.409, 20.625], [8.962, 6.747, 20.32], [5.465, 9.367, 22.68], [1.96, 6.842, 22.479], [3.456, 0.123, 20.292], [7.217, 2.697, 20.716], [7.205, 1.625, 24.467], [0.212, 9.68, 24.495], [0.209, 1.624, 24.456], [8.943, 1.379, 20.411], [3.712, 8.25, 22.959], [7.205, 6.883, 24.438], [5.306, 1.715, 16.647], [3.708, 7.927, 20.815], [0.684, 5.438, 14.788], [9.065, 8.11, 18.788], [8.952, 6.839, 22.48], [7.214, 9.68, 24.501], [7.464, 5.447, 20.606], [5.146, 2.2, 18.735], [0.241, 0.201, 20.693], [1.959, 5.591, 24.068], [5.465, 9.894, 19.19], [7.205, 2.997, 22.992], [0.324, 2.815, 20.897], [7.421, 9.47, 18.805], [8.957, 5.591, 24.07], [1.452, 0.207, 18.309], [7.18, 7.945, 20.63], [5.462, 0.329, 24.084], [1.963, 1.586, 22.504], [7.469, 4.047, 19.027], [8.96, 9.368, 22.678], [1.963, 0.329, 24.081], [1.832, 8.047, 18.913], [1.904, 1.348, 20.338], [3.692, 9.0, 18.976], [1.852, 3.483, 16.174], [3.446, 1.282, 17.004], [5.011, 7.184, 18.751], [0.262, 4.136, 19.405], [3.208, 5.196, 14.541], [7.055, 5.769, 17.646], [6.606, 8.384, 17.151], [7.642, 1.89, 14.928], [4.954, 8.738, 15.496], [10.198, 1.926, 16.7], [3.931, 9.23, 11.813], [6.633, 8.227, 14.556], [0.229, 5.444, 20.79], [4.988, 6.663, 16.177], [7.183, 3.493, 13.613], [1.627, 1.647, 16.828], [8.394, 1.442, 16.499], [5.266, 0.041, 15.435], [6.935, 0.642, 17.488], [8.46, 8.736, 14.738], [4.756, 4.676, 15.481], [7.964, 5.024, 16.005], [7.998, 10.14, 13.536], [7.43, 9.978, 11.102], [4.364, 4.169, 17.23], [1.586, 1.02, 15.0]]}, "structure_after_r2SCAN": {"cell_angstrom": [10.5, 10.5, 30.0], "elements": "Si O Si Si Si O O Si O O Si O O O O O Si O Si O O O O Si O Si Si O O O O Si O O O Si Si Si O O O Si Si Si Si O Si O O O O O O Si O O Si O O O O O O O O O Si O O Si O O Hf Hf O O O O Hf O Hf O O O O O O O Hf O O O O Hf Hf O O O Hf Hf O O Hf Hf O O O Hf O O O O O O O Hf Hf O Hf O O O O O O O O Hf O Hf O Hf Hf O O Hf O Hf O Hf O Hf Hf O O O Ta O O O O Ta O O O O O Mg Ta Ta O O Ta Ta Mg O O O O", "tags": "0001010000011000011101010110001101000011101101101010110000110100111010112122212111221112112122221221222122112211222122111122111212112112212211111111111111111111111111111", "positions_angstrom": [[4.517, 4.554, 6.48], [3.075, 4.313, 7.173], [4.161, 9.939, 6.497], [7.2, 0.458, 12.426], [8.043, 7.101, 6.562], [4.274, 0.899, 10.485], [4.951, 3.144, 5.823], [3.866, 0.668, 8.978], [1.1, 3.578, 8.84], [8.564, 9.489, 8.928], [5.426, 1.963, 6.84], [8.015, 1.91, 12.19], [0.191, 1.628, 12.817], [9.339, 2.092, 8.568], [1.422, 2.11, 6.732], [8.844, 5.83, 5.966], [1.598, 0.598, 7.313], [3.822, 9.062, 17.044], [4.143, 0.389, 12.003], [5.614, 0.711, 12.638], [9.036, 8.365, 6.624], [4.991, 3.013, 15.078], [6.899, 2.22, 7.406], [1.858, 4.439, 14.801], [2.257, 0.732, 8.792], [5.308, 5.78, 11.474], [8.934, 9.728, 10.485], [7.51, 6.721, 8.06], [4.508, 1.939, 8.194], [8.569, 0.456, 6.671], [8.955, 6.883, 15.164], [0.081, 7.937, 12.44], [5.689, 4.797, 7.586], [7.54, 3.366, 17.168], [2.621, 10.382, 6.277], [6.006, 6.187, 8.359], [9.541, 4.578, 6.681], [8.461, 1.982, 7.187], [5.982, 4.622, 12.217], [5.698, 6.09, 9.956], [1.722, 7.852, 12.34], [9.264, 9.726, 7.461], [1.639, 1.762, 13.554], [5.946, 7.083, 17.512], [1.624, 3.633, 7.287], [9.765, 0.596, 10.705], [9.601, 1.886, 11.665], [5.227, 0.574, 6.025], [6.452, 5.13, 14.892], [0.638, 4.596, 6.422], [1.835, 3.368, 13.588], [5.017, 7.252, 7.638], [5.54, 4.758, 19.566], [3.308, 8.034, 12.64], [9.304, 4.631, 8.315], [4.519, 5.859, 5.489], [5.155, 7.275, 6.012], [0.322, 10.137, 7.506], [9.855, 8.528, 11.091], [3.714, 8.321, 14.171], [6.736, 7.377, 5.628], [1.742, 2.872, 18.804], [4.384, 8.617, 5.59], [4.37, 9.854, 8.136], [9.967, 6.441, 12.668], [9.825, 3.267, 10.8], [9.729, 5.805, 14.156], [8.979, 3.137, 6.165], [4.164, 6.731, 12.023], [10.008, 3.449, 9.2], [2.888, 1.085, 12.742], [8.866, 4.472, 14.243], [3.7, 3.188, 23.056], [1.994, 6.814, 20.462], [8.943, 1.777, 22.571], [3.702, 1.816, 24.531], [1.952, 4.306, 22.754], [9.109, 0.327, 18.786], [0.201, 3.192, 23.052], [7.297, 0.387, 20.577], [5.394, 1.298, 20.419], [1.854, 5.326, 18.947], [5.448, 1.778, 22.57], [3.697, 7.076, 24.502], [9.214, 3.014, 19.145], [0.168, 8.187, 20.905], [8.863, 10.082, 16.132], [1.955, 9.563, 22.742], [5.526, 6.5, 20.585], [3.616, 2.824, 20.868], [7.2, 4.637, 24.575], [9.311, 5.423, 18.805], [3.696, 4.634, 24.576], [0.203, 8.446, 23.022], [5.448, 5.784, 24.14], [8.948, 4.303, 22.76], [10.116, 8.79, 13.723], [3.706, 9.872, 24.56], [8.953, 0.522, 24.148], [0.179, 9.497, 19.249], [5.448, 4.304, 22.764], [0.202, 4.636, 24.569], [7.203, 8.443, 23.027], [3.703, 4.103, 19.226], [0.199, 7.076, 24.494], [5.446, 7.031, 22.548], [3.612, 5.588, 20.7], [8.954, 6.92, 20.38], [5.457, 9.561, 22.745], [1.952, 7.036, 22.544], [3.436, 0.308, 20.343], [7.2, 2.879, 20.794], [7.197, 1.818, 24.532], [0.204, 9.874, 24.56], [0.202, 1.817, 24.522], [8.929, 1.55, 20.484], [3.704, 8.444, 23.024], [7.197, 7.076, 24.503], [5.319, 1.856, 16.699], [3.709, 8.111, 20.875], [0.69, 5.533, 14.804], [9.056, 8.284, 18.854], [8.944, 7.032, 22.545], [7.207, 9.873, 24.566], [7.459, 5.627, 20.659], [5.197, 2.383, 18.795], [0.235, 0.388, 20.749], [1.952, 5.784, 24.133], [5.454, 10.084, 19.253], [7.197, 3.19, 23.057], [0.338, 3.012, 20.958], [7.406, 9.64, 18.883], [8.95, 5.784, 24.135], [1.437, 0.366, 18.345], [7.167, 8.13, 20.688], [5.455, 0.522, 24.149], [1.956, 1.78, 22.569], [7.435, 4.208, 19.099], [8.952, 9.561, 22.743], [1.955, 0.522, 24.146], [1.833, 8.231, 18.997], [1.895, 1.536, 20.408], [3.692, 9.182, 19.037], [1.893, 3.614, 16.193], [3.465, 1.438, 17.094], [4.992, 7.353, 18.817], [0.254, 4.32, 19.468], [3.221, 5.296, 14.532], [7.028, 5.928, 17.717], [6.584, 8.55, 17.226], [7.637, 2.003, 15.0], [4.947, 8.884, 15.552], [10.216, 2.095, 16.769], [3.875, 9.304, 11.822], [6.649, 8.35, 14.657], [0.215, 5.628, 20.855], [4.975, 6.814, 16.241], [7.136, 3.615, 13.722], [1.643, 1.789, 16.876], [8.414, 1.59, 16.568], [5.256, 0.186, 15.485], [6.942, 0.796, 17.535], [8.473, 8.861, 14.809], [4.75, 4.844, 15.545], [7.965, 5.169, 16.09], [7.983, 10.242, 13.599], [7.461, 9.977, 11.143], [4.363, 4.328, 17.29], [1.599, 1.136, 15.049]]}, "run_times": ["melt and quench of 2 cells with the learned potential PET-MAD, 64 runs (169 atoms): 2,224 to 4,476 s each on 4 vCPUs (AMD EPYC, Intel Xeon).", "r²SCAN relaxation, 128 runs (169 atoms): 119 to 1,225 s each on 16 vCPUs (AMD EPYC, Intel Xeon).", "HSE06 single point, 4 runs (169 atoms): 440 to 830 s each on 16 vCPUs (AMD EPYC, Intel Xeon)."]}